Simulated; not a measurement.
{"formula": "PbZrO3", "space_group": "R-3c", "property": "electronic permittivity and Born charges", "method": {"name": "HSE06 perturbation theory, with the ions held, on the structure from r²SCAN", "program": "dft", "known_error": "In our tests of HSE06 on 19 crystals without moments, the electronic permittivity was typically 2% from the measured one, and at worst 35% too low."}, "notes": ["The indices and the reflectance, at normal incidence, hold well below the gap and above the vibrations, and the polarisability is by Clausius and Mossotti's relation. A single permittivity is a mean over directions, and the single index and the reflectance follow from the mean electronic permittivity. The principal indices are listed lowest first, and the birefringence is their spread.", "Tensors have x along a and y in the plane of a and b, and a Born tensor is that of the atom at its site's listed position, with a row for each direction of the field.", "The values leave out spin–orbit coupling.", "The remaining notes are on the crystal's structure and ground state.", "The gap in r²SCAN is typically 20 to 30% too narrow, by our tests.", "With spin–orbit coupling a gap in r²SCAN is usually too narrow, so it needn't be nearer the real one than the gap without."], "caution": "Some of these results are doubtful; see the notes after them.", "structure": {"cell": {"a": 5.864, "c": 14.259}, "sites": [["Pb", "6a", 0, 0, 0.25], ["Zr", "6b", 0, 0, 0], ["O", "18e", 0.4346, 0, 0.25]], "relaxed_in": "r²SCAN", "starting_structure": "a calculated one from the Open Quantum Materials Database"}, "values": {"electronic_permittivity": 5.58, "refractive_index": 2.36, "principal_refractive_indices": [2.337, 2.374, 2.374], "birefringence": 0.037, "reflectance_below_the_gap": 0.164, "electronic_polarisability_Å3_per_formula_unit": 10.2, "electronic_permittivity_tensor": [[5.64, 0, 0], [0, 5.64, 0], [0, 0, 5.46]], "born_charges_e": [{"site": "Pb", "mean": 3.6, "tensor": [[3.77, 0, 0], [0, 3.77, 0], [0, 0, 3.26]]}, {"site": "Zr", "mean": 5.84, "tensor": [[5.94, 0.11, 0], [-0.11, 5.94, 0], [0, 0, 5.64]]}, {"site": "O", "mean": -3.15, "tensor": [[-2.7, 0, 0], [0, -3.77, -1.04], [0, -1.01, -2.97]]}]}, "measured": ["Measured on PbZrO3 (Pbam): electronic permittivity 4.8.", "Measured on PbZrO3 (Pbam): refractive index 2.16 (at 589 nm, least principal value).", "Measured on PbZrO3 (Pbam): refractive index 2.2 (at 589 nm, greatest principal value)."], "ground_state": {"method": "r²SCAN", "program": "dft", "energy_above_hull_meV_per_atom": 50, "magnetic_order": "none"}, "notes_on_the_results": {"notes": ["The structure's stability wasn't tested in HSE06. In r²SCAN a vibration at Γ is imaginary, at 80i cm⁻¹.", "The remaining notes are on the crystal's structure and ground state.", "Another structure of this formula, a measured one (COD 2003071) in space group Pbam, lies 16 meV per atom below the crystal."]}, "run_times": {"this_property": ["HSE06 single point (10 atoms, 16 k-points): 8 s on 16 vCPUs (AMD EPYC).", "HSE06 DFPT permittivity and Born charges with their ground state (10 atoms, 16 k-points, 32-point k-mesh for the field's response in a reduced basis, 384-point k-mesh for the sum of the electric susceptibility, 2×2×2 k-mesh for the exact exchange in that response): 10 min on 32 vCPUs (AMD EPYC).", "Together these used 5.5 vCPU-hours."]}}